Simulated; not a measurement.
{"molecule": "MnI(CO)2", "what": "How dicarbonyliodomanganese ionises, takes up an electron and breaks into ions, in the gas", "formula": "C2IMnO2", "ligands": {"CO": "carbonyl"}, "about": "Each species is calculated as one molecule in vacuum, in its lowest form found. Molecules are chosen to fill series, and some have never been made.", "series": ["The ions of MI(CO)2, in the gas", "The ions of Mn(CO)2X, in the gas", "The ions of MnI(CO)ₙ, in the gas", "Ions by the loss of I from MI(CO)2, in the gas", "Ions by the loss of X from Mn(CO)2X, in the gas", "Ions by the loss of I from MnI(CO)ₙ, in the gas", "Ions by the loss of CO from MI(CO)2, in the gas", "Ions by the loss of CO from Mn(CO)2X, in the gas", "Ions by the loss of CO from MnI(CO)ₙ, in the gas"], "method": {"program": "PySCF 2.15.1, with density fitting. Our own code converges most of its orbitals, by direct minimisation, moves the atoms, and does some of its sums in a faster order.", "structures": "Relaxed in ωB97X-D3(BJ) and def2-TZVP (def2-SVP on C and H past 12 atoms), with core potentials beyond Kr, and with diffuse s and p functions for an anion. Differences of its forces gave the harmonic vibrations. Hirshfeld's charges and spins rest on spherical, spin-restricted Hartree–Fock atoms in their ground configurations, with fractional fillings.", "search": "A neutral's shapes, conformers and spins were searched with the learned potential OrbMol-v2, and then with DFT. Each ion was relaxed in its likely spins, first in def2-SVP, from the neutral's structure, from forms that the potential proposed and, with up to 8 atoms, from stretched and bent ones. It's the lowest form that any start reached, even if its bonds changed. Other isomers weren't searched for, and may lie lower.", "energies": "Differences of single points on those structures, with all electrons and scalar relativity (X2C), in x2c-TZVPPall with diffuse s, p and d functions (on H, x2c-TZVPall with a diffuse s). Each electronic state is the lowest found in ωB97X-D3(BJ), and the other methods start from it. Open shells are unrestricted, and so is a singlet where that was found to lower it. The main method is ωB97M-V, whose VV10 term is added after convergence, and B2GP-PLYP is a double hybrid. Each species has the spin that is lowest in ωB97M-V, unless all three other functionals put another lower. PBE0, and r²SCAN more so, tend to spread a hole or an extra electron too widely, which makes such ions too stable. An anion counts only if it holds its electron, in ωB97M-V and at its own structure, since the energy of one that doesn't depends on the basis.", "CCSD(T)": "On BHandHLYP's determinant of the same state, in x2c-QZVPPall with diffuse s to f functions (on H, x2c-TZVPPall with diffuse s and p). The empty orbitals are cut to the natural ones with fillings over about 10⁻⁴, and MP2 adds the rest. The valence is correlated, with the outer core of groups 1 to 12 and the filled d shell of groups 13 and 14. It isn't extrapolated to a complete basis.", "shared_terms": "Every method's value includes the same spin–orbit shift, from two-component X2C with Boettger's screening, in a split-valence basis, with 30% exact and 70% non-collinear Slater exchange, whose spin part is scaled where a transition metal's spin would otherwise change. In tests that scaling itself lowered a state by up to 0.14 eV (2% of an ionisation energy), and which states had it isn't recorded. The shift can also miss much of a degenerate level's lowering, which matters most in small radicals of heavy metals. Adiabatic values and thresholds are for 0 K, with the same unscaled zero-point energies. Vertical ones have none. An affinity is positive where the anion lies below the neutral.", "neutrals_whose_search_was_refined_in_PBE0-D3(BJ)_in_dft": ["CO"]}, "checks_against_measurements": ["On 24 measured vertical ionisation energies of transition metals' compounds (d⁰ and d¹⁰ halides and oxides, metallocenes and two carbonyls), ωB97M-V is off by a mean of 0.22 eV (2.3%), which passes the limit of 5% that was set beforehand, as do its trends. It had no case like this one, so this counts as unchecked.", "On 23 measured adiabatic ionisation energies of transition metals' compounds (small oxides, carbonyls, Cp compounds and three monofluorides), ωB97M-V is off by a mean of 0.22 eV (2.9%), which passes the limit of 5% that was set beforehand, as do its trends. It had no case like this one, so this counts as unchecked.", "On 36 measured adiabatic electron affinities of transition metals' compounds (mostly oxides and carbonyls, with only two halides), ωB97M-V is off by a mean of 0.20 eV (9.8%), which passes the limit of 12% that was set beforehand, as do its trends. It had no case like this one, so this counts as unchecked.", "On 14 measured vertical detachment energies (two thirds of them of metal halides' closed-shell anions), ωB97M-V is off by a mean of 0.13 eV (2.7%), but that is too few to judge. It gave no value for 1 more. Its mean signed error is -2.0%, and its largest is 0.22 eV. Its differences between related molecules are 17% off, and 5 of the 5 that are clearly not zero have the right sign. The other methods' mean errors are PBE0-D3(BJ) 11.1% on 14, r²SCAN-D4 15.0% on 14, B2GP-PLYP-D3(BJ) 5.4% on 14, CCSD(T) 1.2% on 14.", "On 16 measured thresholds of dissociative ionisation (of halomethanes, three hydrides and three carbonyls), ωB97M-V is off by a mean of 0.25 eV (2.1%), which passes the limit of 3% that was set beforehand, as do its trends. It had no case like this one, so this counts as unchecked.", "Vertical affinities and the other thresholds have no check of their own."], "check_of_the_search": "120 of these molecules, of up to 25 atoms, were drawn at random and calculated again from other starts, with twice the search. Of 63 main-group ones, 59 kept their ionisation energies and adiabatic affinity within 0.05 eV (about 0.5% of an ionisation energy), and in 1 a value changed by over 0.2 eV or only one search found the ion. Of 57 with a transition metal, 54 kept their ionisation energies and adiabatic affinity within 0.05 eV (about 0.5% of an ionisation energy), and in none a value changed by over 0.2 eV or only one search found the ion.", "check_in_a_second_code": "Psi4 1.11 repeated ωB97M-V's single points for 56 small molecules drawn at random, from its own first guess and with no search for the electronic state. Of 99 adiabatic ionisation energies and affinities, 88 agree within 0.02 eV (about 0.2% of an ionisation energy, or 1% of an affinity), and 9 differ by over 0.1 eV. In 8 of those Psi4's total energies are the higher, as they would be if it stopped in a higher state. The median difference is 0.3 meV. ", "doubts": ["ωB97X-D3(BJ)'s bonds from iodine to heavy atoms are often 1 to 2% shorter than PBE0-D3(BJ)'s, and probably too short and stiff. We estimate that this lowers every method's vertical affinity and detachment energy by about 0.05 eV for each iodine, and by up to 0.3 eV (10 to 17%) in SnI4.", "Some of these results are doubtful; see the notes after them."], "ionisation": {"vertical_ionisation_energy": {"eV": {"ωB97M-V": 7.45, "PBE0-D3(BJ)": 7.56, "r²SCAN-D4": 7.68, "B2GP-PLYP-D3(BJ)": 7.15, "CCSD(T)": 7.16}, "agreement": "They agree on its sign, and span 0.53 eV (7% of ωB97M-V's).", "of_which_eV": {"spin–orbit": -0.01}}, "adiabatic_ionisation_energy": {"eV": {"ωB97M-V": 6.92, "PBE0-D3(BJ)": 7.14, "r²SCAN-D4": 7.43, "B2GP-PLYP-D3(BJ)": 6.67, "CCSD(T)": 6.77}, "agreement": "They agree on its sign, and span 0.76 eV (11% of ωB97M-V's).", "of_which_eV": {"zero-point": 0.0, "spin–orbit": -0.01}}, "the_ion's_relaxation_from_the_neutral's_structure_in_ωB97M-V_eV": -0.52, "the_orbital_that_is_emptied_in_ωB97M-V": {"percent_on": {"Mn 3d": 50, "C 2p": 27, "O 2p": 16}, "rms_radius_Å": 1.8, "without_that_electron_it_is_a": "sextet"}}, "attachment": {"vertical_electron_affinity": {"eV": {"ωB97M-V": 1.26, "PBE0-D3(BJ)": 1.44, "r²SCAN-D4": 1.67, "B2GP-PLYP-D3(BJ)": 0.98, "CCSD(T)": 1.2}, "agreement": "They agree on its sign, and span 0.69 eV (55% of ωB97M-V's).", "of_which_eV": {"spin–orbit": -0.01}}, "adiabatic_electron_affinity": {"eV": {"ωB97M-V": 1.69, "PBE0-D3(BJ)": 1.88, "r²SCAN-D4": 2.18, "B2GP-PLYP-D3(BJ)": 1.64, "CCSD(T)": 1.85}, "agreement": "They agree on its sign, and span 0.54 eV (32% of ωB97M-V's).", "of_which_eV": {"zero-point": 0.0, "spin–orbit": -0.01}}, "anion's_vertical_detachment_energy": {"eV": {"ωB97M-V": 2.21, "PBE0-D3(BJ)": 2.34, "r²SCAN-D4": 2.54, "B2GP-PLYP-D3(BJ)": 2.14, "CCSD(T)": 2.23}, "agreement": "They agree on its sign, and span 0.40 eV (18% of ωB97M-V's).", "of_which_eV": {"spin–orbit": -0.01}}, "the_ion's_relaxation_from_the_neutral's_structure_in_ωB97M-V_eV": -0.43, "the_extra_electron's_orbital_in_the_relaxed_anion_in_ωB97M-V": {"percent_on": {"C 2p": 40, "Mn 3d": 30, "O 2p": 23, "beyond the free atoms' filled and partly filled shells": 6}, "rms_radius_Å": 1.8, "without_that_electron_it_is_a": "quintet"}}, "breaking": {"a_threshold_is": "The least energy that an electron has to bring, for two parts at rest in their lowest forms. An ion can appear later than that, since no barrier or rate of breaking is calculated, and attachment happens only at the molecule's resonances, which aren't calculated either. A negative threshold means that the step gives out energy. To break a bond into neutrals or an ion pair, an electron usually has to excite the molecule first, which can take several eV more than the energy given. Only the breaks that are listed were calculated, and another, such as one within a ligand or the loss of H2 or HX, may need less.", "breaks": [{"parts": [{"species": "Mn(CO)2", "name": "dicarbonylmanganese", "spins": {"Mn(CO)2": "quartet", "Mn(CO)2⁺": "quintet", "Mn(CO)2⁻": "triplet"}, "in_ωB97M-V_eV": {"adiabatic ionisation energy": 6.16, "adiabatic electron affinity": 0.71}}, {"species": "I", "name": "iodine atom", "spins": {"I": "doublet", "I⁺": "triplet", "I⁻": "singlet"}, "in_ωB97M-V_eV": {"adiabatic ionisation energy": 10.32, "adiabatic electron affinity": 2.92}}], "thresholds": [{"bond dissociation energy at 0 K": "MnI(CO)2 → Mn(CO)2 + I", "eV": {"ωB97M-V": 3.24, "PBE0-D3(BJ)": 2.95, "r²SCAN-D4": 2.58, "B2GP-PLYP-D3(BJ)": 2.72, "CCSD(T)": 3.04}, "agreement": "They agree on its sign, and span 0.66 eV (20% of ωB97M-V's).", "of_which_eV": {"zero-point": 0.02, "spin–orbit": -0.29}}, {"dissociative ionisation": "e⁻ + MnI(CO)2 → Mn(CO)2⁺ + I + 2 e⁻", "eV": {"ωB97M-V": 9.39, "PBE0-D3(BJ)": 9.6, "r²SCAN-D4": 9.79, "B2GP-PLYP-D3(BJ)": 9.22, "CCSD(T)": 9.57}, "agreement": "They agree on its sign, and span 0.57 eV (6% of ωB97M-V's).", "of_which_eV": {"zero-point": 0.0, "spin–orbit": -0.29}, "dissociation_energy_of_MnI(CO)2⁺_into_these_in_ωB97M-V_eV": 2.47}, {"dissociative ionisation": "e⁻ + MnI(CO)2 → Mn(CO)2 + I⁺ + 2 e⁻", "eV": {"ωB97M-V": 13.56, "PBE0-D3(BJ)": 13.31, "r²SCAN-D4": 12.97, "B2GP-PLYP-D3(BJ)": 12.99, "CCSD(T)": 13.3}, "agreement": "They agree on its sign, and span 0.59 eV (4% of ωB97M-V's).", "of_which_eV": {"zero-point": 0.02, "spin–orbit": -0.5}, "dissociation_energy_of_MnI(CO)2⁺_into_these_in_ωB97M-V_eV": 6.64}, {"dissociative attachment": "e⁻ + MnI(CO)2 → Mn(CO)2⁻ + I", "eV": {"ωB97M-V": 2.53, "PBE0-D3(BJ)": 2.24, "r²SCAN-D4": 1.9, "B2GP-PLYP-D3(BJ)": 2.45, "CCSD(T)": 2.43}, "agreement": "They agree on its sign, and span 0.63 eV (25% of ωB97M-V's).", "of_which_eV": {"zero-point": -0.03, "spin–orbit": -0.29}, "dissociation_energy_of_MnI(CO)2⁻_into_these_in_ωB97M-V_eV": 4.22}, {"dissociative attachment": "e⁻ + MnI(CO)2 → Mn(CO)2 + I⁻", "eV": {"ωB97M-V": 0.31, "PBE0-D3(BJ)": -0.02, "r²SCAN-D4": -0.42, "B2GP-PLYP-D3(BJ)": -0.19, "CCSD(T)": 0.1}, "agreement": "They disagree on its sign, and span 0.73 eV (235% of ωB97M-V's).", "of_which_eV": {"zero-point": 0.02, "spin–orbit": 0.02}, "dissociation_energy_of_MnI(CO)2⁻_into_these_in_ωB97M-V_eV": 2.0}, {"ion pair": "e⁻ + MnI(CO)2 → Mn(CO)2⁺ + I⁻ + e⁻", "eV": {"ωB97M-V": 6.47, "PBE0-D3(BJ)": 6.64, "r²SCAN-D4": 6.79, "B2GP-PLYP-D3(BJ)": 6.31, "CCSD(T)": 6.63}, "agreement": "They agree on its sign, and span 0.48 eV (7% of ωB97M-V's).", "of_which_eV": {"zero-point": 0.0, "spin–orbit": 0.01}}]}, {"parts": [{"species": "MnI(CO)", "name": "carbonyliodomanganese", "spins": {"MnI(CO)": "quintet", "MnI(CO)⁺": "sextet", "MnI(CO)⁻": "quartet"}, "in_ωB97M-V_eV": {"adiabatic ionisation energy": 7.05, "adiabatic electron affinity": 1.24}}, {"species": "CO", "name": "carbon monoxide", "spins": {"CO": "singlet", "CO⁺": "doublet"}, "in_ωB97M-V_eV": {"adiabatic ionisation energy": 14.21}, "notes": ["No form of CO⁻ was found that holds its electron and lies less than 1 eV above CO, in ωB97X-D3(BJ) and without zero-point energy."]}], "thresholds": [{"bond dissociation energy at 0 K": "MnI(CO)2 → MnI(CO) + CO", "eV": {"ωB97M-V": 0.65, "PBE0-D3(BJ)": 0.77, "r²SCAN-D4": 0.9, "B2GP-PLYP-D3(BJ)": 0.75, "CCSD(T)": 0.69}, "agreement": "They agree on its sign, and span 0.25 eV (38% of ωB97M-V's).", "of_which_eV": {"zero-point": -0.05, "spin–orbit": 0.0}}, {"dissociative ionisation": "e⁻ + MnI(CO)2 → MnI(CO)⁺ + CO + 2 e⁻", "eV": {"ωB97M-V": 7.7, "PBE0-D3(BJ)": 7.93, "r²SCAN-D4": 8.24, "B2GP-PLYP-D3(BJ)": 7.46, "CCSD(T)": 7.54}, "agreement": "They agree on its sign, and span 0.78 eV (10% of ωB97M-V's).", "of_which_eV": {"zero-point": -0.05, "spin–orbit": -0.01}, "dissociation_energy_of_MnI(CO)2⁺_into_these_in_ωB97M-V_eV": 0.78}, {"dissociative ionisation": "e⁻ + MnI(CO)2 → MnI(CO) + CO⁺ + 2 e⁻", "eV": {"ωB97M-V": 14.86, "PBE0-D3(BJ)": 14.75, "r²SCAN-D4": 14.74, "B2GP-PLYP-D3(BJ)": 14.77, "CCSD(T)": 14.69}, "agreement": "They agree on its sign, and span 0.17 eV (1% of ωB97M-V's).", "of_which_eV": {"zero-point": -0.04, "spin–orbit": 0.0}, "dissociation_energy_of_MnI(CO)2⁺_into_these_in_ωB97M-V_eV": 7.94}, {"dissociative attachment": "e⁻ + MnI(CO)2 → MnI(CO)⁻ + CO", "eV": {"ωB97M-V": -0.59, "PBE0-D3(BJ)": -0.6, "r²SCAN-D4": -0.72, "B2GP-PLYP-D3(BJ)": -0.44, "CCSD(T)": -0.71}, "agreement": "They agree on its sign, and span 0.28 eV (47% of ωB97M-V's).", "of_which_eV": {"zero-point": -0.06, "spin–orbit": 0.01}, "dissociation_energy_of_MnI(CO)2⁻_into_these_in_ωB97M-V_eV": 1.1}, {"ion pair": "e⁻ + MnI(CO)2 → MnI(CO)⁻ + CO⁺ + e⁻", "eV": {"ωB97M-V": 13.62, "PBE0-D3(BJ)": 13.38, "r²SCAN-D4": 13.12, "B2GP-PLYP-D3(BJ)": 13.58, "CCSD(T)": 13.29}, "agreement": "They agree on its sign, and span 0.50 eV (4% of ωB97M-V's).", "of_which_eV": {"zero-point": -0.05, "spin–orbit": 0.01}}]}], "notes": ["In ωB97M-V the lowest dissociative ionisation here is e⁻ + MnI(CO)2 → MnI(CO)⁺ + CO + 2 e⁻, at 7.70 eV. It's the lowest in the other methods too.", "In ωB97M-V the lowest dissociative attachment here is e⁻ + MnI(CO)2 → MnI(CO)⁻ + CO, at -0.59 eV. It's the lowest in the other methods too."]}, "structures": [{"species": "MnI(CO)2", "spin": "quintet", "⟨S²⟩_in_ωB97M-V": 6.2, "spins_relaxed": ["singlet", "triplet", "quintet"], "starts_relaxed": {"by the learned potential": 42, "by DFT": 15}, "in_ωB97X-D3(BJ)": {"parts": [{"part": "Mn", "count": 1, "Hirshfeld_charge_e": 0.21, "Hirshfeld_spin": 3.98}, {"part": "I", "count": 1, "distances_Å": {"Mn–I": 2.511}, "Hirshfeld_charge_e": -0.29, "Hirshfeld_spin": 0.12}, {"part": "CO", "count": 2, "distances_Å": {"Mn–C": 2.03}, "Hirshfeld_charge_e": 0.04, "Hirshfeld_spin": -0.05}], "angles_degrees": {"C–Mn–C": [100], "C–Mn–I": [130]}, "zero_point_energy_eV": 0.408, "harmonic_wavenumbers_cm⁻¹": "41 51 56 216 225 267 290 342 373 424 2095 2201", "atoms_Å": "Mn 0.000 0.000 0.000; I -1.471 -1.157 -1.675; C -0.358 0.512 1.931; O -0.568 0.794 3.008; C 1.900 0.695 -0.185; O 2.958 1.080 -0.298"}}, {"species": "MnI(CO)2⁺", "spin": "sextet", "⟨S²⟩_in_ωB97M-V": 8.76, "spins_relaxed": ["doublet", "quartet", "sextet"], "starts_relaxed": {"by the learned potential": 26, "by DFT": 9}, "in_ωB97X-D3(BJ)": {"parts": [{"part": "Mn", "count": 1, "Hirshfeld_charge_e": 0.52, "Hirshfeld_spin": 4.62}, {"part": "I", "count": 1, "distances_Å": {"Mn–I": 2.447}, "Hirshfeld_charge_e": -0.06, "Hirshfeld_spin": 0.22}, {"part": "CO", "count": 2, "distances_Å": {"Mn–C": 2.286}, "Hirshfeld_charge_e": 0.27, "Hirshfeld_spin": 0.08}], "angles_degrees": {"C–Mn–C": [117], "C–Mn–I": [122]}, "zero_point_energy_eV": 0.404, "harmonic_wavenumbers_cm⁻¹": "25 31 37 184 227 240 241 249 254 324 2349 2350", "atoms_Å": "Mn 0.000 0.000 0.000; I -1.447 -1.122 -1.624; C -0.701 0.422 2.134; O -1.130 0.583 3.149; C 2.121 0.668 -0.528; O 3.139 0.957 -0.875"}}, {"species": "MnI(CO)2⁻", "spin": "quartet", "⟨S²⟩_in_ωB97M-V": 4.46, "spins_relaxed": ["doublet", "quartet", "sextet"], "electronic_energies_of_other_low_spins_over_this_one_eV": {"doublet": {"ωB97M-V": 0.43, "PBE0-D3(BJ)": 0.42, "r²SCAN-D4": 0.02, "B2GP-PLYP-D3(BJ)": 0.03, "note": "This is a mixture of spins (⟨S²⟩ is 1.07 in ωB97M-V), so the pure doublet's gap may differ much."}}, "starts_relaxed": {"by the learned potential": 54, "by DFT": 22}, "in_ωB97X-D3(BJ)": {"parts": [{"part": "Mn", "count": 1, "Hirshfeld_charge_e": 0.01, "Hirshfeld_spin": 3.54}, {"part": "I", "count": 1, "distances_Å": {"Mn–I": 2.589}, "Hirshfeld_charge_e": -0.45, "Hirshfeld_spin": 0.09}, {"part": "CO", "count": 2, "distances_Å": {"Mn–C": 1.904}, "Hirshfeld_charge_e": -0.28, "Hirshfeld_spin": -0.32}], "angles_degrees": {"C–Mn–C": [77], "C–Mn–I": [141]}, "zero_point_energy_eV": 0.409, "harmonic_wavenumbers_cm⁻¹": "57 62 91 184 289 364 371 422 431 557 1772 1994", "atoms_Å": "Mn 0.000 0.000 0.000; I -1.559 -1.162 -1.710; C 0.028 0.639 1.793; O 0.235 1.083 2.851; C 1.767 0.688 0.169; O 2.795 1.155 0.460"}}], "notes_on_the_results": {"doubts": ["The spin–orbit shift, which is only rough for a transition metal's ions, is 0.50 eV for e⁻ + MnI(CO)2 → Mn(CO)2 + I⁺ + 2 e⁻.", "In the reference determinant of B2GP-PLYP-D3(BJ), MnI(CO)2 is a mixture of spins (⟨S²⟩ is 6.57, against 6.00 for a pure quintet), which makes B2GP-PLYP-D3(BJ) less sure.", "In ωB97M-V, MnI(CO)2⁻ is a mixture of spins (⟨S²⟩ is 4.46, against 3.75 for a pure quartet), and no energy is corrected for that.", "In the reference determinant of CCSD(T), Mn(CO)2 is a mixture of spins (⟨S²⟩ is 4.17, against 3.75 for a pure quartet), which makes CCSD(T) and B2GP-PLYP-D3(BJ) less sure.", "The methods disagree on the spin of Mn(CO)2⁻: the quintet is lower in ωB97M-V, by up to 0.03 eV. The relaxed Mn(CO)2⁻ is taken as the triplet in every method.", "In ωB97M-V, Mn(CO)2⁻ is a mixture of spins (⟨S²⟩ is 3.42, against 2.00 for a pure triplet), and no energy is corrected for that.", "In the reference determinant of CCSD(T), MnI(CO) is a mixture of spins (⟨S²⟩ is 6.60, against 6.00 for a pure quintet), which makes CCSD(T) and B2GP-PLYP-D3(BJ) less sure.", "In ωB97M-V, MnI(CO)⁻ is a mixture of spins (⟨S²⟩ is 4.53, against 3.75 for a pure quartet), and no energy is corrected for that.", "In ωB97M-V, MnI(CO)2⁻ at the neutral's structure is a mixture of spins (⟨S²⟩ is 4.68, against 3.75 for a pure quartet), and no energy is corrected for that.", "In the reference determinant of B2GP-PLYP-D3(BJ), MnI(CO)2 at the anion's structure is a mixture of spins (⟨S²⟩ is 6.59, against 6.00 for a pure quintet), which makes B2GP-PLYP-D3(BJ) less sure."]}, "run_times": ["search over shapes, conformers and spins, with the learned potential OrbMol-v2, 3 runs (4 to 6 atoms): 15 to 20 s each on 4 vCPUs (AMD EPYC).", "ωB97X-D3(BJ) relaxations of a neutral species, with its vibrations, and its single points in four functionals and with spin–orbit coupling, and its ions at that structure, its Hartree–Fock orbitals and its dipole in small fields, in PySCF (6 atoms): 1,507 s on 8 vCPUs (AMD EPYC).", "CCSD(T) in a quadruple-zeta basis, in PySCF, 12 runs (5 to 6 atoms): 380 to 2,017 s each on 16 vCPUs (AMD EPYC).", "search over the ions' shapes, conformers and spins, with the learned potential OrbMol-v2, 3 runs (4 to 6 atoms): 28 to 45 s each on 4 vCPUs (AMD EPYC).", "ωB97X-D3(BJ) relaxations of a cation, with its vibrations, and its single points in four functionals and with spin–orbit coupling, in PySCF (6 atoms): 705 s on 8 vCPUs (AMD EPYC).", "ωB97X-D3(BJ) relaxations of an anion, with its vibrations, and its single points in four functionals and with spin–orbit coupling, in PySCF (6 atoms): 1,975 s on 8 vCPUs (AMD EPYC).", "ωB97X-D3(BJ) relaxations of a neutral species, with its vibrations, and its single points in four functionals and with spin–orbit coupling, and its ions at that structure, its Hartree–Fock orbitals and its dipole in small fields, in PySCF, 4 runs (1 to 5 atoms): 21 to 1,101 s each on 4 vCPUs (AMD EPYC).", "ωB97X-D3(BJ) relaxations of a cation, with its vibrations, and its single points in four functionals and with spin–orbit coupling, in PySCF, 4 runs (1 to 5 atoms): 26 to 557 s each on 4 vCPUs (AMD EPYC).", "ωB97X-D3(BJ) relaxations of an anion, with its vibrations, and its single points in four functionals and with spin–orbit coupling, in PySCF, 3 runs (1 to 5 atoms): 39 to 1,528 s each on 4 vCPUs (AMD EPYC).", "CCSD(T) in a quadruple-zeta basis, in PySCF, 5 runs (1 to 2 atoms): 7 to 45 s each on 4 vCPUs (AMD EPYC).", "CCSD(T) in a quadruple-zeta basis, in PySCF, 6 runs (4 atoms): 415 to 577 s each on 8 vCPUs (AMD EPYC, Intel Xeon).", "ωB97X-D3(BJ) relaxations of an anion, in PySCF (2 atoms): 14 s on 4 vCPUs (AMD EPYC)."]}